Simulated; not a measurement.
{"material": "amorphous SiO₂/largely crystalline HfO₂ with an oxide layer of 75% Pr and 25% Gd", "family": "dipole layers between amorphous silica and largely crystalline hafnia", "design": {"dopant": "Pr", "codopant": "Gd", "share": 25}, "added_cations_1e14_per_cm2": {"Gd": 1.81, "Pr": 5.44}, "method": "Learned potentials made this structure. NEP89 quenched the two films, and PET-MAD relaxed them, and then, with every mass set to 25 u, melted the middle of the stack at 5000 K, held it at 3200 K for 4.5 ps, cooled it to 1400 K in 9 ps and then to 100 K, and relaxed it. r²SCAN in VASP at 420 eV (PAW, Γ point, dipole correction) then relaxed it for up to 12 steps, towards 0.12 eV/Å. Atoms tagged 0 stayed where the potentials put them, and those tagged 2 moved as one body. A threshold shift is the vacuum step of a blank, which is the same stack with a layer of HfO₂, less this stack's. The learned potential is poor for open 4f shells, so it melted Y in place of Gd, and only the DFT relaxation tells the two apart. There Gd is trivalent, with its 4f electrons held in the core, so their levels are left out of the gap. The learned potential is poor for open 4f shells, so it melted La in place of Pr, and only the DFT relaxation tells the two apart. There Pr is trivalent, with its 4f electrons held in the core, so their levels are left out of the gap. Our DFT code has no PAW file of Eu, Gd or Yb with 4f in the core, so VASP calculated these cells. The undoped ones are our DFT code's.", "check_against_measurements": "This method missed its check: for six elements, differences between mean shifts were 0.32 V off, where 0.25 was allowed and predicting no change gives 0.44. That supports a large change's direction, and not its size. The other quantities are unchecked. Measured with Gd alone, in other stacks: about −0.35 V from a cap of unknown dose, though +0.11 V without the gate's silicon overlayer (Caraveo-Frescas et al., Applied Physics Letters, 2012). No measured shift was compared for Pr.", "limits": "There is no silicon channel, gate metal or fixed charge, and the layer was put at the interface by hand. The potentials have no explicit long-range electrostatics. PET-MAD's energies favour large dipoles more than r²SCAN's do, so it probably exaggerates differences between layers. The slab's free faces can set its gap. The melt's height is fixed by an assumed volume for each oxide, which the added thickness mostly repeats.", "note": "This is one small glass. Its step scatters from glass to glass by 0.6 to 1.2 V, depending on the layer, so only the mean of many is a prediction. A state's shares are of its weight inside VASP's PAW spheres, and another division would give other shares.", "caution": "Some of these results are doubtful; see the notes after them.", "zero_of_the_shifts": "The blank only adds HfO₂ to HfO₂, which should shift nothing, yet its vacuum step lies 0.26 ± 0.05 V from that of the stack with no layer, for an unknown cause. So the zero of these shifts is unsure by about that much, and those from the blank were mostly more negative than the measured ones.", "threshold_shift_of_all_cells_V": {"mean": -0.551, "standard_error": 0.065, "cells": 128, "mean_from_the_stack_with_no_layer": -0.287}, "r2SCAN": {"vacuum_step_hafnia_less_silica_eV": -0.551, "slab_gap_eV": 4.097, "highest_filled_state_shares": {"O": 0.92, "Si": 0.0, "Hf": 0.03, "Pr": 0.01, "Gd": 0.04}, "lowest_empty_state_shares": {"O": 0.2, "Si": 0.03, "Hf": 0.41, "Pr": 0.31, "Gd": 0.06}, "threshold_shift_V": -1.042, "largest_force_left_eV_per_angstrom": 0.076, "dopants": {"Gd": {"effective_coordination_number": 5.36, "oxygen_bond_angstrom": 2.259, "share_of_its_oxygens_on_Si": 0.45, "share_of_its_oxygens_on_Hf": 0.55}, "Pr": {"effective_coordination_number": 5.34, "oxygen_bond_angstrom": 2.407, "share_of_its_oxygens_on_Si": 0.15, "share_of_its_oxygens_on_Hf": 0.81}}, "Si_O_Si_bridges": 45, "oxygens_on_one_Si": 6, "O_O_bonds": 0}, "structure_from_the_learned_potentials": {"cell_angstrom": [10.5, 10.5, 30.0], "elements": "O O O Si O O Si O O Si Si Si O O Si Si O Si O Si O Si Si Si O O Si O Si O O O Si Si O O Si O O Si O O Si O O O O O O O O O O Si O Si Si O O Si O O O O O O O O Si O O O O O O O Hf Hf Hf Hf Hf Hf O Hf O Hf O O O O Hf O Hf O O O Hf O O Hf O O O O O O Hf Hf O O O O Hf Hf O O O O O O O O O O Hf O O O O O Hf Hf Hf Hf O Hf O Hf O O O O O Hf Pr Pr O Pr Gd O O Gd O O O O O Pr O O Pr O O Pr", "tags": "10010000100000111011110111110010001010000100001011110011000110000111010121122221211111121222112222112211111121212121211121222121221122221212122111111111111111111111", "positions_angstrom": [[0.948, 10.342, 13.169], [1.394, 6.51, 7.753], [8.62, 4.161, 5.495], [0.674, 6.546, 11.239], [8.257, 10.079, 9.035], [5.277, 7.773, 5.967], [3.845, 8.242, 6.535], [9.301, 0.424, 6.934], [5.0, 8.325, 10.576], [4.896, 7.31, 9.246], [1.675, 0.043, 9.121], [8.517, 4.153, 8.623], [9.757, 8.275, 7.667], [2.667, 0.768, 8.084], [8.452, 9.969, 10.637], [7.125, 2.268, 11.345], [5.81, 2.247, 12.292], [6.628, 7.547, 6.821], [4.339, 5.939, 9.862], [0.909, 9.606, 11.747], [4.095, 2.141, 10.278], [7.653, 7.667, 12.535], [4.367, 3.67, 6.538], [4.75, 8.201, 12.211], [7.835, 8.576, 11.201], [10.08, 5.516, 11.912], [8.58, 4.97, 11.555], [0.025, 7.109, 15.775], [2.022, 5.938, 6.37], [6.277, 7.185, 8.388], [7.844, 0.805, 11.382], [3.202, 4.806, 6.404], [3.911, 0.792, 7.073], [8.727, 9.536, 7.585], [6.574, 2.594, 9.841], [3.847, 7.892, 8.139], [9.246, 7.963, 15.156], [3.892, 2.138, 6.115], [4.679, 3.568, 8.127], [0.535, 7.675, 8.473], [0.061, 2.708, 6.664], [10.121, 3.694, 15.292], [7.195, 4.681, 6.166], [7.486, 8.92, 6.753], [1.434, 8.998, 8.717], [0.747, 5.16, 5.653], [9.606, 9.49, 15.614], [3.81, 9.864, 6.292], [0.015, 7.002, 9.84], [1.063, 7.971, 11.95], [6.166, 8.062, 13.063], [3.183, 2.165, 12.797], [7.202, 4.192, 7.704], [10.064, 4.243, 6.315], [7.59, 6.055, 12.246], [3.616, 5.649, 11.293], [5.148, 2.332, 9.056], [7.341, 6.294, 6.104], [0.371, 0.977, 8.92], [4.286, 2.682, 11.813], [1.993, 10.345, 10.725], [2.702, 7.331, 5.781], [9.688, 4.899, 7.766], [8.979, 2.593, 8.74], [5.714, 4.137, 5.688], [2.011, 5.647, 11.092], [4.244, 4.291, 11.812], [8.329, 4.974, 9.974], [9.943, 1.676, 7.788], [3.977, 6.78, 12.392], [5.21, 1.019, 8.069], [3.963, 9.269, 13.123], [9.982, 0.791, 24.505], [2.289, 1.916, 20.12], [8.456, 0.616, 18.725], [1.233, 3.184, 22.489], [2.985, 4.601, 22.97], [1.233, 1.939, 24.076], [8.239, 7.183, 24.08], [1.145, 0.249, 20.27], [6.485, 4.602, 22.969], [8.312, 5.312, 19.981], [5.526, 6.459, 16.475], [8.395, 8.579, 20.303], [9.086, 3.747, 18.497], [4.758, 4.608, 16.95], [7.03, 7.097, 20.248], [8.244, 8.433, 22.497], [1.443, 1.248, 15.611], [1.234, 5.712, 22.689], [9.986, 9.848, 22.983], [1.236, 8.433, 22.496], [1.105, 3.585, 19.999], [8.599, 1.769, 16.374], [9.989, 8.48, 24.459], [2.984, 8.482, 24.453], [8.234, 1.936, 24.075], [2.982, 3.234, 24.445], [6.241, 3.43, 16.301], [9.804, 1.964, 17.983], [9.983, 3.232, 24.45], [4.734, 0.463, 22.686], [9.825, 9.97, 20.913], [1.212, 8.512, 19.492], [6.983, 10.026, 20.811], [2.741, 4.525, 20.876], [5.086, 6.359, 20.305], [6.934, 7.598, 17.57], [4.736, 5.716, 22.682], [10.178, 1.921, 20.173], [6.482, 3.233, 24.44], [2.877, 9.917, 20.87], [2.982, 9.85, 22.979], [8.098, 1.249, 20.551], [2.989, 6.039, 24.498], [6.508, 4.728, 20.859], [8.236, 0.46, 22.69], [10.048, 4.558, 20.911], [4.048, 2.718, 17.672], [1.196, 2.943, 17.952], [2.984, 0.793, 24.501], [7.648, 5.744, 18.15], [1.232, 0.461, 22.692], [4.732, 3.189, 22.486], [6.484, 9.85, 22.978], [6.576, 2.088, 19.675], [6.486, 6.039, 24.497], [9.64, 6.96, 20.479], [8.24, 3.184, 22.488], [8.237, 5.712, 22.686], [1.215, 6.719, 20.519], [3.373, 8.831, 19.119], [4.733, 1.939, 24.07], [4.737, 7.186, 24.076], [9.985, 6.038, 24.502], [9.986, 4.599, 22.974], [0.908, 0.33, 18.208], [1.236, 7.184, 24.081], [6.184, 9.285, 16.683], [6.487, 8.481, 24.45], [3.229, 7.169, 20.474], [4.735, 8.438, 22.494], [6.482, 0.793, 24.499], [2.72, 1.279, 17.289], [6.3, 1.079, 17.319], [4.382, 8.377, 15.657], [3.985, 0.43, 15.867], [1.122, 4.957, 16.517], [0.351, 8.755, 17.4], [8.186, 3.406, 11.965], [3.189, 4.952, 15.87], [2.888, 0.524, 13.978], [3.94, 0.176, 18.529], [9.997, 9.905, 11.028], [4.693, 5.025, 18.925], [2.623, 8.476, 17.224], [7.976, 7.192, 15.817], [8.177, 4.55, 16.194], [8.676, 8.429, 18.318], [5.121, 7.845, 18.831], [4.471, 2.784, 20.13], [1.147, 5.53, 18.955], [8.878, 7.98, 13.544], [9.978, 1.349, 14.575]]}, "structure_after_r2SCAN": {"cell_angstrom": [10.5, 10.5, 30.0], "elements": "O O O Si O O Si O O Si Si Si O O Si Si O Si O Si O Si Si Si O O Si O Si O O O Si Si O O Si O O Si O O Si O O O O O O O O O O Si O Si Si O O Si O O O O O O O O Si O O O O O O O Hf Hf Hf Hf Hf Hf O Hf O Hf O O O O Hf O Hf O O O Hf O O Hf O O O O O O Hf Hf O O O O Hf Hf O O O O O O O O O O Hf O O O O O Hf Hf Hf Hf O Hf O Hf O O O O O Hf Pr Pr O Pr Gd O O Gd O O O O O Pr O O Pr O O Pr", "tags": "10010000100000111011110111110010001010000100001011110011000110000111010121122221211111121222112222112211111121212121211121222121221122221212122111111111111111111111", "positions_angstrom": [[0.861, 10.305, 13.138], [1.394, 6.51, 7.753], [8.62, 4.161, 5.495], [0.661, 6.508, 11.241], [8.257, 10.079, 9.035], [5.277, 7.773, 5.967], [3.845, 8.242, 6.535], [9.301, 0.424, 6.934], [4.953, 8.329, 10.566], [4.896, 7.31, 9.246], [1.675, 0.043, 9.121], [8.517, 4.153, 8.623], [9.757, 8.275, 7.667], [2.667, 0.768, 8.084], [8.432, 9.928, 10.63], [7.126, 2.234, 11.333], [5.811, 2.194, 12.281], [6.628, 7.547, 6.821], [4.309, 5.94, 9.838], [0.879, 9.559, 11.727], [4.097, 2.127, 10.273], [7.582, 7.615, 12.474], [4.367, 3.67, 6.538], [4.697, 8.183, 12.198], [7.775, 8.545, 11.152], [10.038, 5.506, 11.913], [8.544, 4.95, 11.543], [-0.092, 6.862, 15.66], [2.022, 5.938, 6.37], [6.277, 7.185, 8.388], [7.854, 0.772, 11.385], [3.202, 4.806, 6.404], [3.911, 0.792, 7.073], [8.727, 9.536, 7.585], [6.58, 2.569, 9.828], [3.847, 7.892, 8.139], [9.124, 7.729, 15.073], [3.892, 2.138, 6.115], [4.679, 3.568, 8.127], [0.535, 7.675, 8.473], [0.061, 2.708, 6.664], [9.912, 3.441, 15.17], [7.195, 4.681, 6.166], [7.486, 8.92, 6.753], [1.434, 8.998, 8.717], [0.747, 5.16, 5.653], [9.456, 9.255, 15.568], [3.81, 9.864, 6.292], [0.027, 6.977, 9.831], [1.073, 7.932, 11.943], [6.119, 8.052, 13.024], [3.175, 2.184, 12.796], [7.202, 4.192, 7.704], [10.064, 4.243, 6.315], [7.494, 6.013, 12.164], [3.603, 5.614, 11.272], [5.148, 2.332, 9.056], [7.341, 6.294, 6.104], [0.371, 0.977, 8.92], [4.291, 2.666, 11.814], [1.971, 10.325, 10.726], [2.702, 7.331, 5.781], [9.688, 4.899, 7.766], [8.979, 2.593, 8.74], [5.714, 4.137, 5.688], [1.992, 5.592, 11.102], [4.288, 4.274, 11.771], [8.328, 4.977, 9.958], [9.943, 1.676, 7.788], [3.952, 6.749, 12.37], [5.21, 1.019, 8.069], [3.879, 9.215, 13.119], [9.806, 0.425, 24.367], [2.125, 1.595, 19.86], [8.262, 0.282, 18.632], [1.057, 2.818, 22.352], [2.81, 4.235, 22.833], [1.057, 1.573, 23.939], [8.063, 6.817, 23.942], [0.968, -0.066, 20.185], [6.309, 4.236, 22.832], [8.124, 5.0, 19.897], [5.31, 6.209, 16.353], [8.2, 8.23, 20.195], [8.802, 3.397, 18.442], [4.527, 4.36, 16.826], [6.87, 6.742, 20.25], [8.068, 8.067, 22.36], [1.309, 1.066, 15.627], [1.059, 5.346, 22.552], [9.81, 9.482, 22.845], [1.06, 8.067, 22.359], [0.918, 3.275, 19.887], [8.365, 1.55, 16.324], [9.813, 8.114, 24.322], [2.808, 8.116, 24.315], [8.058, 1.57, 23.937], [2.806, 2.868, 24.308], [5.958, 3.135, 16.176], [9.586, 1.631, 17.932], [9.807, 2.866, 24.313], [4.558, 0.097, 22.549], [9.643, 9.63, 20.786], [1.077, 8.243, 19.429], [6.801, 9.673, 20.705], [2.552, 4.192, 20.751], [4.932, 6.063, 20.204], [6.763, 7.31, 17.379], [4.56, 5.35, 22.544], [10.009, 1.593, 20.081], [6.306, 2.867, 24.303], [2.707, 9.617, 20.771], [2.806, 9.484, 22.842], [7.891, 0.899, 20.448], [2.813, 5.673, 24.361], [6.302, 4.368, 20.726], [8.06, 0.094, 22.553], [9.86, 4.223, 20.79], [3.829, 2.486, 17.61], [0.929, 2.693, 17.859], [2.808, 0.427, 24.364], [7.498, 5.501, 18.072], [1.056, 0.095, 22.554], [4.556, 2.824, 22.349], [6.308, 9.485, 22.841], [6.351, 1.7, 19.574], [6.31, 5.674, 24.36], [9.482, 6.646, 20.349], [8.064, 2.818, 22.351], [8.061, 5.347, 22.549], [1.051, 6.435, 20.417], [3.258, 8.54, 19.046], [4.557, 1.573, 23.933], [4.561, 6.82, 23.939], [9.809, 5.672, 24.365], [9.81, 4.233, 22.837], [0.689, 0.05, 18.129], [1.06, 6.818, 23.944], [6.032, 9.022, 16.578], [6.311, 8.116, 24.313], [3.063, 6.848, 20.345], [4.559, 8.072, 22.357], [6.306, 0.427, 24.362], [2.507, 1.043, 17.338], [6.013, 0.804, 17.249], [4.194, 8.203, 15.572], [3.846, 0.222, 15.892], [0.882, 4.7, 16.435], [0.184, 8.448, 17.368], [8.168, 3.384, 11.926], [2.944, 4.664, 15.783], [2.813, 0.518, 13.988], [3.801, -0.115, 18.466], [9.978, 9.816, 10.981], [4.528, 4.764, 18.798], [2.499, 8.211, 17.16], [7.841, 6.912, 15.666], [7.95, 4.124, 16.234], [8.466, 8.11, 18.219], [5.009, 7.56, 18.762], [4.306, 2.58, 19.986], [0.94, 5.248, 18.848], [8.832, 7.868, 13.455], [9.833, 1.129, 14.576]]}, "notes_on_the_results": {"known_limit": "Where our DFT code holds a lanthanide's 4f shell in the core, it uses pslibrary's PAW files with an added f projector. That projector was set by agreement with VASP, so a repeat in VASP isn't wholly independent. "}, "run_times": ["melt and quench of 2 cells with the learned potential PET-MAD, 64 runs (164 atoms): 1,934 to 5,823 s each on 4 vCPUs (AMD EPYC, Intel Xeon).", "r²SCAN relaxation in VASP, 128 runs (164 atoms): 898 to 4,539 s each on 16 vCPUs (AMD EPYC, Intel Xeon).", "HSE06 single point in VASP, 4 runs (164 atoms): 1,324 to 2,390 s each on 16 vCPUs (AMD EPYC, Intel Xeon)."]}